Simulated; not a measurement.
{"formula": "KNaSe", "space_group": "Pnma", "property": "large polarons", "method": {"name": "r²SCAN+rVV10, by Fröhlich's model and Feynman's solution of it, from the band masses, the Born charges and the vibrations at Γ, with the response to a field in r²SCAN", "program": "dft", "known_error": "In our tests on six simple semiconductors and halides, the electrons' coupling lay within 20% of the value that follows from measurements in five (listed by Devreese, arXiv:cond-mat/0004497) and was half of it in CuCl (whose measured phonon we took from memory), and holes, edges of d or f bands and compounds of Pb, Bi or Po weren't tested."}, "notes": ["Spin–orbit coupling is left out. Where an edge is made of the levels of Se, other than s levels, it can change that carrier's mass severalfold, and the other values change with the mass.", "Masses are in electron masses, at the polar phonons' energy from each band edge, and α is the Fröhlich coupling. The model leaves out short-range forces, which can trap a carrier whatever its α.", "The remaining notes are on the crystal's structure and ground state.", "The gap in r²SCAN+rVV10 is typically 20 to 30% too narrow, by our tests."], "caution": "Some of these results are doubtful; see the notes after them.", "values": {"electron_frohlich_coupling": 1.76, "electron_polaron_binding_meV": 42, "electron_polaron_mass_m_e": 0.36, "hole_frohlich_coupling": 4.48, "hole_polaron_binding_meV": 113, "hole_polaron_mass_m_e": null, "mean_longitudinal_polar_phonon_meV": 24}, "structure": {"cell": {"a": 8.005, "b": 4.789, "c": 8.571}, "sites": [["K", "4c", 0.0108, 0.25, 0.1867], ["Na", "4c", 0.1471, 0.25, 0.5758], ["Se", "4c", 0.2801, 0.25, 0.8958]], "relaxed_in": "r²SCAN+rVV10", "starting_structure": "a measured one from the Crystallography Open Database"}, "ground_state": {"method": "r²SCAN+rVV10", "program": "dft", "energy_above_hull_meV_per_atom": 0, "magnetic_order": "none"}, "notes_on_the_results": {"notes": ["ε∞ is 3.63 and ε₀ is 7.55, and 1/ε∞ − 1/ε₀, as a mean over directions, is 0.143. The longitudinal polar modes that screen most lie between 17 and 27 meV.", "Electrons, at Γ: the conductivity mass is 0.26, and α uses ⟨√m⟩² = 0.26. Summed over the polar modes, α is 1.76, and with a mean phonon of 24 meV the length √(ħ/2mω) is 25.0 Å. The polaron is bound by 42.3 meV, and its mass is 0.36.", "Holes, at Γ: the conductivity mass is 1.3, and α uses ⟨√m⟩² = 1.7. Summed over the polar modes, α is 4.48, and with a mean phonon of 24 meV the length √(ħ/2mω) is 9.8 Å. The polaron is bound by 113 meV, and its mass is 18. With the band's anisotropy, the coupling is taken to add to the polaron's mass as α = 6.96 would in a round band. By direction and band, the masses run from about 0.42 to 4.8 or more, so one mass stands for them only roughly. The polaron's mass counts as no value, since at so strong a coupling it rises steeply with any error in α, and the carrier may trap itself."]}, "run_times": {"this_property": ["r²SCAN+rVV10 finite-difference Γ-point phonons with their ground state (12 atoms, 54 k-points): 81 s on 16 vCPUs (Intel Xeon).", "r²SCAN DFPT permittivity and Born charges with their ground state (12 atoms, 54 k-points, further k-points of its own for the field's response): 22 s on 16 vCPUs (AMD EPYC).", "r²SCAN+rVV10 single point with band energies (12 atoms, 45 k-points, bands at 56 k-points): 12 s on 16 vCPUs (Intel Xeon).", "Together these used 31 vCPU-minutes."]}}